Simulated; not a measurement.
{"formula": "HfOs2", "space_group": "P6_3/mmc", "property": "plasma frequency and Fermi velocity", "method": {"name": "r²SCAN", "program": "The DFT code and BoltzTraP2 26.3.1", "known_error": "In our tests on 28 metals, its plasma frequencies missed the measured ones by 13% in the median and were mostly too high, most of all in the magnets Fe and FeSn, at 1.7 and 2.6 times the measured."}, "notes": ["BoltzTraP2 interpolated the bands from 222 irreducible k-points. The sums over the Fermi surface are at 300 K, without spin–orbit coupling. The plasma frequency is Drude's, unscreened. All electrons are taken to have one mean free path λ, which isn't calculated. Correlations that make electrons heavier are left out."], "caution": "The crystal's structure or ground state is in some doubt; see the notes after the results.", "values": {"plasma_frequency_eV": 2.86, "rms_fermi_velocity_1e5_m_per_s": 2.42, "resistivity_times_mean_free_path_1e-16_ohm_m2": 16.5, "lowest_plasma_frequency_eV": 2.49, "highest_plasma_frequency_eV": 3.49, "resistivity_times_mean_free_path_along_best_axis_1e-16_ohm_m2": 11.8, "resistivity_times_mean_free_path_along_worst_axis_1e-16_ohm_m2": 20.7}, "structure": {"cell": {"a": 5.175, "c": 8.542}, "sites": [["Hf", "4f", "1/3", "2/3", 0.0673], ["Os", "2a", 0, 0, 0], ["Os", "6h", 0.8273, 0.6546, 0.25]], "relaxed_in": "r²SCAN", "starting_structure": "a calculated one from the Materials Project"}, "ground_state": {"method": "r²SCAN", "program": "dft", "energy_above_hull_meV_per_atom": 87, "magnetic_order": "none"}, "notes_on_the_results": {"notes": ["The plasma frequency is 2.49 eV in the ab plane and 3.49 along c, with a root mean square of 2.86. On their own k-mesh, these sums have 0.88 states per eV and atom at the Fermi level.", "The resistivity times λ is 20.7 × 10⁻¹⁶ Ω m² in the ab plane and 11.8 along c, with a harmonic mean of 16.5.", "The remaining notes are on the crystal's structure and ground state.", "Learned potentials relaxed some other structures of this formula and put them higher, and DFT didn't calculate them, so one may still be lower."]}, "run_times": {"this_property": ["r²SCAN single point with band energies (12 atoms, 320 k-points, bands at 48 k-points): 26 s on 4 vCPUs (AMD EPYC).", "r²SCAN single point with band energies, 4 runs (12 atoms, 320 k-points): from 12 s (bands at 105 k-points) to 36 s (bands at 320 k-points) on 16 vCPUs (AMD EPYC), summing to 91 s.", "BoltzTraP2, band interpolation and Boltzmann transport, 3 runs (12 atoms, 13 bands): from 3 s (48 irreducible k-points) to 4 s (222 irreducible k-points) on 4 vCPUs, summing to 11 s.", "Together these used 27 vCPU-minutes."]}}